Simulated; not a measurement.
{"formula": "Pd3Ga2Al8", "space_group": "Cmmm", "property": "relaxed structure and formation energy", "method": {"name": "r²SCAN", "program": "dft", "known_error": "On alloys and other crystals with few anions or none in our tests, it missed measured formation enthalpies by 0.05 eV per atom and volumes by 1.5% on average. Its competing phases and elements may have used any of our builds. Put on one zero, their energies agreed within 0.13 meV per atom in nine of ten, but about one magnetic run in fifty ended in another state."}, "notes": ["A learned potential took the relaxation's first steps, and DFT finished it. No distortion of lower symmetry was looked for, except any that an order of spins or orbitals brings, so the crystal may be unstable against one.", "The hull is built from a list of measured and predicted phases of these elements, in the same method. Most of those were relaxed by a learned potential and then loosely by DFT, which in a few left the potential's cell as it was.", "In our tests the cohesive energies of 22 transition metals missed by 0.4 eV per atom on average, and a compound carries its elements' errors in proportion.", "The states at the Fermi level are averaged over about 0.1 eV.", "A label such as Pd1 counts that element's sites, in the structure's order.", "The formation energy is relative to fcc Pd (ferromagnetic in r²SCAN, unlike the real metal; the moments lower that metal by about 10 meV per Pd atom), α-Ga and fcc Al.", "Our list of phases has no other structure of this formula, so none was compared."], "values": {"formation_energy_eV_per_atom": -0.396, "energy_above_hull_meV_per_atom": 88, "cohesive_energy_eV_per_atom": 3.99, "band_gap_eV": 0.0, "states_at_fermi_level_per_eV_per_atom": 0.2, "unenhanced_sommerfeld_coefficient_mJ_per_K2_per_mol_of_atoms": 0.48, "density_g_per_cm3": 5.14, "volume_Å3_per_atom": 16.75, "magnetic_order": "none", "dimensions_of_bonding": 3, "is_polar": false, "nearest_neighbours_Å": {"Ga–Al": 2.55, "Pd–Al": 2.55}, "neighbours": {"Pd1": "8 Al (4 at 2.62 and 4 at 2.64 Å), 4 Pd at 2.98 Å and 2 Ga at 3.12 Å", "Pd2": "8 Al (2 at 2.55, 4 at 2.59 and 2 at 2.62 Å) and 2 Pd at 2.98 Å", "Ga": "8 Al at 2.55 to 2.70 Å and 1 Pd at 3.12 Å", "Al1": "2 Ga at 2.61 Å, 4 Pd (2 at 2.62 and 2 at 2.64 Å) and 6 Al (4 at 3.02, 1 at 3.11 and 1 at 3.15 Å)", "Al2": "2 Pd at 2.55 Å, 2 Ga at 2.63 Å and 6 Al (1 at 2.86, 4 at 2.95 and 1 at 3.11 Å)", "Al3": "2 Ga at 2.55 and 2.70 Å, 3 Pd (2 at 2.59 and 1 at 2.62 Å) and 6 Al at 2.95 to 3.13 Å"}, "lowest_mixture_of_other_formulas": [{"formula": "PdGaAl4", "space_group": "I4_1/amd", "share_of_atoms": 0.646, "formation_energy_eV_per_atom": -0.366, "structure_is_from": "Alexandria"}, {"formula": "Pd2Al3", "space_group": "P-3m1", "share_of_atoms": 0.308, "formation_energy_eV_per_atom": -0.804, "structure_is_from": "the Materials Project"}, {"formula": "Ga", "share_of_atoms": 0.046}], "energy_above_that_mixture_meV_per_atom": 88}, "structure": {"cell": {"a": 8.425, "b": 12.241, "c": 4.223}, "sites": [["Pd", "2a", 0, 0, 0], ["Pd", "4h", 0.2489, 0, 0.5], ["Ga", "4i", 0, 0.2548, 0], ["Al", "4j", 0, 0.1288, 0.5], ["Al", "4j", 0, 0.3832, 0.5], ["Al", "8p", 0.2443, 0.3777, 0]], "relaxed_in": "r²SCAN", "before_relaxation": {"source": "a calculated one from the Alexandria database", "space_group": "Cmmm", "cell": {"a": 8.604, "b": 11.799, "c": 4.39}, "sites": [["Pd", "2a", 0, 0, 0], ["Pd", "4h", 0.2535, 0, 0.5], ["Ga", "4i", 0, 0.2491, 0], ["Al", "4j", 0, 0.1283, 0.5], ["Al", "4j", 0, 0.3758, 0.5], ["Al", "8p", 0.2389, 0.3782, 0]]}}, "notes_on_the_results": {"notes": ["No moments survive from a start with parallel spins."]}, "run_times": {"relaxation_and_ground_state": ["The learned potential PET-MAD, first guess at the structure, which DFT may not use (13 atoms): 17 s on 4 vCPUs (AMD EPYC).", "r²SCAN single point, 3 runs (13 atoms): from 10 s (144 k-points, light settings) to 17 s (144 k-points, spin-polarised, light settings) on 4 vCPUs (AMD EPYC), summing to 41 s.", "r²SCAN single point (13 atoms, 384 k-points): 10 s on 16 vCPUs (AMD EPYC).", "r²SCAN relaxation (13 atoms, 180 k-points, 5 steps): 9 s on 16 vCPUs (Intel Xeon).", "r²SCAN single point with band energies (13 atoms, 224 k-points, bands at 168 k-points): 9 s on 16 vCPUs (AMD EPYC).", "Together these used 11 vCPU-minutes."]}}